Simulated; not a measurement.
{"formula": "RbAgCoBr4", "space_group": "P2_1/m", "property": "Bader charges", "method": {"name": "r²SCAN+U+rVV10 (U = 2.3 eV on Co), with Bader's analysis of the density", "program": "our DFT code", "known_error": "In our tests on over 100 crystals, our DFT code's and VASP's mean charges of an element differed by 0.01 e in the median, and by about 0.3 e at most, in perchlorates, where our DFT code's match a calculation with all the electrons."}, "notes": ["Sites are numbered by element in the order of the structure's list, and are given only where an element's atoms differ by 0.05 e or more.", "A Bader charge is not an oxidation state: in a salt it's usually smaller, and in an alloy it also counts how the atoms share the space.", "Our own script averages the atoms' charges, and gives any maximum of the density on a bond between two like atoms of a non-metal or metalloid to those atoms.", "The remaining notes are on the crystal's structure and ground state.", "In our tests on five chlorides and bromides, the gap in r²SCAN with a U was up to 1.5 eV too narrow.", "r²SCAN+U+rVV10 can choose the wrong magnetic order, or give one to a crystal that really has none."], "structure": {"cell": {"a": 6.38, "b": 7.408, "c": 9.278, "beta": 107.21}, "sites": [["Rb", "2e", 0.2483, 0.25, 0.4295], ["Ag", "2e", 0.3342, 0.25, 0.9747], ["Co", "2e", 0.6974, 0.25, 0.817], ["Br", "2e", 0.842, 0.25, 0.6056], ["Br", "2e", 0.9701, 0.25, 0.0582], ["Br", "4f", 0.4425, -0.0018, 0.7815]], "relaxed_in": "r²SCAN+U+rVV10 (U = 2.3 eV on Co)", "starting_structure": "a calculated one from the Alexandria database"}, "values": {"mean_charges_e": {"Rb": 0.86, "Ag": 0.52, "Co": 1.06, "Br": -0.61}, "charges_of_unlike_sites_e": {"Br1": -0.69, "Br2": -0.58, "Br3": -0.59}, "mean_basin_volumes_Å3": {"Rb": 29.3, "Ag": 21.1, "Co": 13.2, "Br": 36.4}}, "ground_state": {"method": "r²SCAN+U+rVV10", "program": "our DFT code", "energy_above_hull_meV_per_atom": 28, "magnetic_order": "antiferromagnetic"}, "run_times": {"this_property": ["Our DFT code, r²SCAN+U+rVV10 single point with Bader charges (28 atoms, 45 k-points, spin-polarised): 2.9 min on 16 vCPUs (Intel Xeon)."]}}